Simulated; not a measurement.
{"formula": "VIr3Al2", "space_group": "P4/mmm", "property": "relaxed structure and formation energy", "method": {"name": "r²SCAN", "program": "our DFT code", "known_error": "On magnetic metals in our tests, it missed measured formation enthalpies by 0.08 eV per atom and volumes by 2% on average. Its competing phases and elements may have used any of our builds. Put on one zero, their energies agreed within 0.13 meV per atom in nine of ten, but about one magnetic run in fifty ended in another state."}, "notes": ["A learned potential took the relaxation's first steps, and DFT finished it. No distortion of lower symmetry was looked for, except any that an order of spins or orbitals brings, so the crystal may be unstable against one.", "The values with spin–orbit coupling rest on a further run, with no atom moved and the spins started along c. All the others leave it out. In our tests on six compounds, our DFT code and VASP differed by 0.01 eV per atom on average in the coupling's effect on the formation energy.", "The hull is built from a list of measured and predicted phases of these elements, in the same method. Most of those were relaxed by a learned potential and then loosely by DFT, which in a few left the potential's cell as it was.", "In our tests the cohesive energies of 22 transition metals missed by 0.4 eV per atom on average, and a compound carries its elements' errors in proportion.", "The states at the Fermi level are averaged over about 0.1 eV.", "A label such as Ir1 counts that element's sites, in the structure's order.", "The formation energy is relative to bcc V, fcc Ir and fcc Al.", "Our list of phases has no other structure of this formula, so none was compared.", "r²SCAN can give a metal moments that are too large, or that the real one lacks, and can choose the wrong order."], "caution": "Some of these results are doubtful; see the notes after them.", "values": {"formation_energy_eV_per_atom": -0.877, "energy_above_hull_meV_per_atom": 16, "cohesive_energy_eV_per_atom": 6.42, "band_gap_eV": 0.0, "states_at_fermi_level_per_eV_per_atom": 0.28, "unenhanced_sommerfeld_coefficient_mJ_per_K2_per_mol_of_atoms": 0.66, "density_g_per_cm3": 13.91, "volume_Å3_per_atom": 13.56, "magnetic_order": "antiferromagnetic", "kind_of_order_is_decided_in_this_method": true, "net_moment_μB_per_formula_unit": 0.0, "formation_energy_with_spin_orbit_eV_per_atom": -0.857, "band_gap_with_spin_orbit_eV": 0.0, "states_at_fermi_level_with_spin_orbit_per_eV_per_atom": 0.29, "dimensions_of_bonding": 3, "is_polar": false, "nearest_neighbours_Å": {"Ir–Al": 2.58, "V–Ir": 2.68}, "neighbours": {"V": "8 Ir at 2.68 Å and 4 V at 2.88 Å [cuboctahedron]", "Ir1": "8 Al at 2.58 Å and 4 Ir at 2.88 Å", "Ir2": "4 Al at 2.58 Å, 4 V at 2.68 Å and 4 Ir at 2.88 Å", "Al": "8 Ir at 2.58 Å and 4 Al at 2.88 Å"}, "shortest_distances_of_other_pairs_Å": {"V–Al": 3.33}, "lowest_mixture_of_other_formulas": [{"formula": "IrAl", "space_group": "Pm-3m", "share_of_atoms": 0.667, "formation_energy_eV_per_atom": -1.037, "structure_is_from": "the Materials Project"}, {"formula": "VIr", "space_group": "Cmmm", "share_of_atoms": 0.333, "formation_energy_eV_per_atom": -0.605, "structure_is_from": "the Materials Project"}], "energy_above_that_mixture_meV_per_atom": 16}, "structure": {"cell": {"a": 2.881, "c": 9.807}, "sites": [["V", "1a", 0, 0, 0], ["Ir", "1d", 0.5, 0.5, 0.5], ["Ir", "2h", 0.5, 0.5, 0.1783], ["Al", "2g", 0, 0, 0.3391]], "relaxed_in": "r²SCAN", "before_relaxation": {"source": "a calculated one from the Alexandria database", "space_group": "P4/mmm", "cell": {"a": 2.884, "c": 9.991}, "sites": [["V", "1a", 0, 0, 0], ["Ir", "1d", 0.5, 0.5, 0.5], ["Ir", "2h", 0.5, 0.5, 0.1764], ["Al", "2g", 0, 0, 0.3387]]}}, "notes_on_the_results": {"notes": ["The relaxed crystal is itself among the listed phases, one from Alexandria.", "In its magnetic order, a distortion shifts atoms by up to 0.04 Å, which is averaged out in the structure that is given.", "Its electrons could fill whole bands, but these overlap the next by at least 1.19 eV."]}, "run_times": {"relaxation_and_ground_state": ["The learned potential PET-OMat, first guess at the structure, which DFT may not use (6 atoms): 16 s on 4 vCPUs (AMD EPYC).", "Our DFT code, r²SCAN single point, 10 runs: from 6 s (6 atoms, 128 k-points, spin-polarised) to 28 s (12 atoms, 256 k-points, spin-polarised, light settings) on 4 vCPUs (AMD EPYC), summing to 2.9 min.", "Our DFT code, r²SCAN single point, 7 runs (spin-polarised): from 12 s (12 atoms, 576 k-points) to 35 s (24 atoms, 280 k-points) on 16 vCPUs (AMD EPYC), summing to 2.6 min.", "Our DFT code, r²SCAN relaxation, 4 runs (spin-polarised): from 8 s (6 atoms, 486 k-points, 4 steps) to 56 s (24 atoms, 120 k-points, 6 steps) on 16 vCPUs (AMD EPYC), summing to 99 s.", "Our DFT code, r²SCAN single point with band energies (24 atoms, 280 k-points, bands at 138 k-points, spin-polarised): 62 s on 16 vCPUs (AMD EPYC).", "Our DFT code, r²SCAN single point with density of states (24 atoms, 60 k-points, 480-point k-mesh for the density of states, spin-polarised): 39 s on 16 vCPUs (AMD EPYC).", "Our DFT code, r²SCAN+SOC single point with density of states (24 atoms, 60 k-points, 480-point k-mesh for the density of states): 1.8 min on 16 vCPUs (AMD EPYC).", "Together these used 2.3 vCPU-hours."]}}